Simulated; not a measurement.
{"step": "AlH(CH3)2F* + RhF5* → Al(CH3)2F* + RhHF5*", "face": "RhAl(110)", "about": "Part of a network of reactions for the thermal atomic layer deposition of RhAl on itself. The slab was cut from the crystal at rev-vdW-DF2's lattice (a = 2.990 Å), and is 6.4 Å thick, with its lowest 50% of atoms held and Al and Rh outermost. In rev-vdW-DF2 it had the lowest surface energy of 8 endings of 5 low-index faces that aren't polar, each in its smallest cell, at chemical potentials midway between those of the film's equilibria with its two neighbouring solids. In rev-vdW-DF2's tests of this slab with Cl, CO and an adatom, a finer k-mesh than the energies' moved an energy of adsorption by up to 0.04 eV (2.3%), a wider cell (where the site was the same) by 0.009 eV (0.5%), and more held layers by 0.06 eV (3.7%), where the percentages are of those energies' mean size.", "method": "Plane-wave PAW DFT in our DFT code. rev-vdW-DF2 made the structures and vibrations, from starts that learned potentials proposed, and r²SCAN+rVV10, optB88-vdW and RPBE are single points on those structures. optB88-vdW is close kin to rev-vdW-DF2, so their agreement shows little, and RPBE has no dispersion, so it binds large fragments too weakly. A star marks what is adsorbed. Each fragment is alone in its cell on a clean face, where a film that grows is crowded and rough. Energies are electronic, with no zero-point energy unless they say so. The slab is Al56Rh56, with its lowest 56 atoms held, in a cell of 1.77 nm² by 25 Å, with a dipole correction. Its k-mesh is 2×2 shifted for structures and 2×2 shifted for energies, which are extrapolated from a Gaussian smearing of 0.2 eV. Each energy had a search for lower electronic states. rev-vdW-DF2's also tested for a magnet, and the other methods have spin only where it found one. Wavenumbers are with the slab held still, so by the reduced mass the stretch of a bond to one of its atoms is too low, by up to about half where that atom is much the lighter. Reactants and products are each at their lowest found, and apart, from runs that aren't among those timed here. Atoms count as bonded within 1.22 times the sum of their covalent radii plus 0.1 Å, and hollows of different stacking aren't told apart.", "search": "The learned potential PET-MAD began 36 scans and 80 guesses with the bonds half made, and refined the lowest, which it also tried at 24 other places. Another learned potential climbed from 32 copies of the lowest tops. DFT tried 1 of the lowest paths, and a lower one may exist. Moves between sites and conformers are taken to be faster than the step. One calculator jumped between all these structures, which is the likely cause of any warning on its trajectory's energy.", "known_errors": ["Against 15 barriers of small molecules on Ru, Rh, Ir and NiAl, derived from measurements (three are those of functionals that match molecular beams, one of them RPBE), the mean absolute error was 0.41 eV (46% of the mean size) in rev-vdW-DF2, 0.50 (55%) in r²SCAN+rVV10, 0.35 (39%) in optB88-vdW and 0.16 (18%) in RPBE. On average rev-vdW-DF2 put the 7 from the gas 0.56 eV (77%) too low, the 5 splittings on the surface 0.29 eV (31%) too low and the 3 recombinations 0.28 eV (22%) too high. In rev-vdW-DF2, 29 differences between them of over 0.2 eV (0.87 on average) were 58% off, and 86% had the right sign. So rev-vdW-DF2 missed our pass mark (0.2 eV and 25%, with differences under 50% off and 85% right in sign). RPBE met it. Trends between faces are barely tested. No measured case had a halogen, a precursor or a large ligand, or was on Mo or a silicide.", "In all 26 whole reactions that were checked against tabulated enthalpies (of metal halides, carbonyls and RuO₄), all four methods put the way from the gaseous precursor to the film too far uphill, by a mean 1.6 to 1.9 eV a molecule (47% to 57% of the mean size). Their spread doesn't show this error, and how it's shared among the steps is unknown.", "A random 162 steps were searched again on PET-MAD alone, about three times as hard and from another seed. In rev-vdW-DF2 its top was over 0.1 eV lower (about 14% of a typical barrier) in 24, and that much higher in 11. Only 10 of the lower ones were converged saddles that lead to the products, and those were at most 0.5 eV lower.", "As a test of the program alone, VASP made r²SCAN+rVV10 single points on the same structures for 1099 steps of smaller fragments without spin. Its barriers differed from our DFT code's by a mean 0.004 eV (0.6% of their mean size), and by at most 0.03."], "outcome": "On the lowest proposed path DFT couldn't converge this step's saddle, so the barrier is only an estimate, which may be too high or too low. The top is no stationary point: DFT relaxed it with its reacting coordinates held where PET-MAD's path was highest, and with springs on any other bond within the adsorbate that was about to part. ", "reaction_energy_eV": {"rev-vdW-DF2": 1.68, "r²SCAN+rVV10": 2.09, "optB88-vdW": 1.7, "RPBE": 1.77, "range": "0.41 eV, 23% of their mean size (0.41 eV without RPBE)", "signs": "agree"}, "in_rev-vdW-DF2": {"apart": {"AlH(CH3)2F*": "Al to 2 Al and 2 Rh; C to 1 Rh; F to 1 Al; H to 1 Rh", "RhF5*": "Rh to 1 Rh; F to 1 Al (×4)", "Al(CH3)2F*": "Al to 2 Al and 2 Rh; C to 1 Rh; F to 1 Al", "RhHF5*": "Rh to 2 Al and 1 Rh; F to 1 Al and 1 Rh; F to 1 Al (×2); H to 1 Rh"}, "at_the_top": {"bonds_to_the_slab_Å": {"Al1–Rh(s)": [2.55, 2.63], "Al1–Al(s)": [2.78, 3.04], "C2–Rh(s)": [2.27], "F10–Al(s)": [1.88], "H11–Rh(s)": [1.6], "H11–Al(s)": [1.84, 1.86], "Rh12–Rh(s)": [2.57], "F13–Al(s)": [1.82], "F14–Al(s)": [1.86], "F16–Al(s)": [1.82], "F17–Al(s)": [1.82]}, "own_bonds_Å": {"Al1–C2": 2.25, "Al1–C6": 1.95, "Al1–F10": 1.84, "Rh12–F13": 2.08, "Rh12–F14": 2.1, "Rh12–F15": 1.96, "Rh12–F16": 2.09, "Rh12–F17": 2.1}, "bader_charge_e": -2.76, "bader_charges_e": {"Al1": 2.16, "C2": -0.48, "C6": -0.72, "F10": -0.95, "Rh12": 1.26, "F13": -0.77, "F14": -0.78, "F15": -0.59, "F16": -0.77, "F17": -0.78}, "work_function_eV": {"clean": 5.02, "with_it": 5.81}, "d_band_centre_of_the_bonded_atoms_when_clean_eV": -1.62, "largest_move_of_a_slab_atom_Å": 0.53}}, "notes": ["Whatever has over nine atoms other than H is in a wider cell than the rest. Each energy is taken against its own cell's clean slab.", "Past the top further bonds part, to give Al(CH3)2F2* + RhHF3* + F*, so the path doesn't end at the equation's products, and any backward rate follows only from detailed balance. ", "In rev-vdW-DF2, r²SCAN+rVV10, optB88-vdW, RPBE the top lies below the reactants or the products, so the barrier is only the rise to the higher of those."], "doubts": ["Some of these results are doubtful; see the notes after them."], "notes_on_the_results": {"doubts": ["AlH(CH3)2F* is 0.33 eV higher in rev-vdW-DF2 in the lowest pose found with no bond past the usual limit.", "RhHF5* moves an atom of the slab by 1.02 Å, so it doesn't simply lie on the face as that was cut."]}, "run_times": ["a search for a fragment's poses with the learned potential PET-MAD (123 atoms): 627 s on 16 vCPUs (AMD EPYC).", "a search for a step's saddles with the learned potential PET-MAD (129 atoms): 4,415 s on 16 vCPUs (AMD EPYC).", "rev-vdW-DF2 search for a saddle and its ends in our DFT code, with the learned potential PET-MAD choosing the steps (129 atoms): 19,696 s on 16 vCPUs (Intel Xeon).", "rev-vdW-DF2 relaxation of a slab in our DFT code (112 atoms): 67 s on 16 vCPUs (AMD EPYC).", "rev-vdW-DF2 single point on a slab in our DFT code, with a search for lower electronic states, 3 runs (112 to 129 atoms): 44 to 550 s each on 16 vCPUs (AMD EPYC, Intel Xeon).", "r²SCAN+rVV10 single point on a slab in our DFT code, with a search for lower electronic states, 2 runs (112 to 129 atoms): 207 to 223 s each on 16 vCPUs (AMD EPYC).", "optB88-vdW single point on a slab in our DFT code, with a search for lower electronic states, 2 runs (112 to 129 atoms): 58 to 63 s each on 16 vCPUs (AMD EPYC).", "RPBE single point on a slab in our DFT code, with a search for lower electronic states, 2 runs (112 to 129 atoms): 45 to 87 s each on 16 vCPUs (AMD EPYC, Intel Xeon).", "searches for saddles and their ends with a learned potential, and not DFT (129 atoms): 45 s on one shared H100.", "rev-vdW-DF2 force constants of an adsorbate by finite differences in our DFT code, 3 runs (129 atoms): 766 to 1,626 s each on 16 vCPUs (AMD EPYC, Intel Xeon)."]}